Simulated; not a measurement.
{"material": "amorphous SiO₂/largely crystalline HfO₂ with an oxide layer of Ba", "family": "dipole layers between amorphous silica and largely crystalline hafnia", "design": {"dopant": "Ba", "codopant": null, "share": 50}, "added_cations_1e14_per_cm2": {"Ba": 7.26}, "method": "Learned potentials made this structure. NEP89 quenched the two films, and PET-MAD relaxed them, and then, with every mass set to 25 u, melted the middle of the stack at 5000 K, held it at 3200 K for 4.5 ps, cooled it to 1400 K in 9 ps and then to 100 K, and relaxed it. r²SCAN at 500 eV (PAW, Γ point, dipole correction) then relaxed it for up to 12 steps, towards 0.12 eV/Å. Atoms tagged 0 stayed where the potentials put them, and those tagged 2 moved as one body. The undoped stacks' and crystalline oxides' values were calculated beforehand in the DFT code, with the same PAW files. A threshold shift is the vacuum step of a blank, which is the same stack with a layer of HfO₂, less this stack's.", "check_against_measurements": "This method missed its check: for six elements, differences between mean shifts were 0.32 V off, where 0.25 was allowed and predicting no change gives 0.44. That supports a large change's direction, and not its size. The other quantities are unchecked. No measured shift was compared for Ba.", "limits": "There is no silicon channel, gate metal or fixed charge, and the layer was put at the interface by hand. The potentials have no explicit long-range electrostatics. PET-MAD's energies favour large dipoles more than r²SCAN's do, so it probably exaggerates differences between layers. The slab's free faces can set its gap. The melt's height is fixed by an assumed volume for each oxide, which the added thickness mostly repeats.", "note": "This is one small glass. Its step scatters from glass to glass by 0.6 to 1.2 V, depending on the layer, so only the mean of many is a prediction. A state's shares are as the DFT code divides it among the atoms, and another division would give other shares.", "zero_of_the_shifts": "The blank only adds HfO₂ to HfO₂, which should shift nothing, yet its vacuum step lies 0.26 ± 0.05 V from that of the stack with no layer, for an unknown cause. So the zero of these shifts is unsure by about that much, and those from the blank were mostly more negative than the measured ones.", "threshold_shift_of_all_cells_V": {"mean": -1.329, "standard_error": 0.079, "cells": 126, "mean_from_the_stack_with_no_layer": -1.066}, "r2SCAN": {"vacuum_step_hafnia_less_silica_eV": 0.64, "slab_gap_eV": 3.515, "highest_filled_state_shares": {"O": 0.95, "Si": 0.0, "Hf": 0.05, "Ba": 0.0}, "lowest_empty_state_shares": {"O": 0.68, "Si": 0.25, "Hf": 0.0, "Ba": 0.07}, "threshold_shift_V": -2.47, "largest_force_left_eV_per_angstrom": 0.118, "dopants": {"Ba": {"effective_coordination_number": 5.67, "oxygen_bond_angstrom": 2.7, "share_of_its_oxygens_on_Si": 0.53, "share_of_its_oxygens_on_Hf": 0.56}}, "Si_O_Si_bridges": 42, "oxygens_on_one_Si": 12, "O_O_bonds": 0}, "structure_from_the_learned_potentials": {"cell_angstrom": [10.5, 10.5, 29.0], "elements": "O O Si O O Si O O O O Si Si O Si O O Si Si Si O Si O O O Si Si O O O O Si Si O O O O Si O O O O O Si O Si Si O Si O O O O Si O O O O O O O O Si O Si Si Si O O Si O O O O O Hf O O O O O O Hf Hf Hf Hf O Hf Hf O O O O O O O Hf O Hf O O O O O O Hf O Hf Hf O O Hf O Hf O O O O O Hf Hf Hf O O Hf O O O Hf O O O Hf Hf O O Hf O O O O Hf Hf O O O Ba Ba O Ba Ba O O Ba O O Ba O Ba Ba O", "tags": "1001110011011110011100101001010001101000000101000011000101100111111101012112212121111221111122222121122112221122212211111111222211122122121122221111111111111111", "positions_angstrom": [[2.542, 3.856, 11.756], [4.109, 6.675, 7.136], [1.584, 4.051, 7.659], [10.104, 6.317, 11.816], [2.675, 4.637, 14.382], [1.862, 3.187, 10.443], [2.352, 7.379, 5.382], [8.678, 5.124, 7.276], [2.903, 2.165, 9.697], [8.242, 3.831, 9.24], [1.629, 8.667, 6.103], [3.092, 4.902, 12.872], [0.051, 8.177, 9.838], [1.482, 8.72, 9.289], [7.122, 10.499, 12.015], [1.655, 8.47, 7.729], [7.398, 9.168, 8.192], [3.518, 7.499, 11.412], [8.282, 9.934, 11.114], [7.344, 7.679, 16.14], [3.836, 0.393, 5.961], [2.869, 3.189, 7.191], [2.603, 7.932, 10.174], [0.127, 3.354, 7.495], [7.796, 6.222, 16.756], [7.943, 5.652, 5.912], [7.91, 9.407, 5.092], [8.67, 8.417, 11.577], [6.96, 10.434, 7.272], [4.861, 6.739, 10.938], [5.672, 6.67, 7.555], [6.789, 10.482, 5.651], [5.194, 10.15, 5.411], [1.866, 10.317, 9.287], [4.559, 0.755, 13.02], [5.534, 3.272, 6.317], [9.471, 7.237, 10.707], [0.074, 8.82, 5.615], [6.182, 8.06, 8.251], [6.534, 6.389, 6.224], [7.602, 4.289, 5.04], [2.514, 9.981, 5.709], [3.943, 3.288, 5.961], [4.194, 0.151, 10.384], [9.007, 8.393, 5.818], [3.651, 10.412, 11.994], [3.984, 0.674, 7.566], [2.973, 6.073, 6.13], [8.116, 2.613, 6.942], [3.692, 1.853, 5.207], [0.508, 2.505, 10.969], [1.642, 4.306, 9.28], [9.042, 3.619, 7.79], [3.614, 4.779, 5.307], [7.008, 1.477, 5.007], [2.765, 6.483, 12.46], [8.846, 6.849, 5.265], [2.108, 0.105, 12.324], [0.33, 2.135, 16.273], [8.65, 8.45, 7.416], [5.913, 5.393, 8.524], [3.249, 0.674, 9.121], [9.637, 0.326, 11.314], [9.863, 1.843, 11.945], [5.738, 5.845, 11.985], [7.341, 5.217, 9.502], [8.338, 6.507, 9.715], [6.714, 4.933, 11.012], [7.038, 2.917, 5.776], [7.82, 9.829, 9.572], [1.665, 5.462, 6.881], [9.023, 5.664, 15.908], [0.562, 5.887, 23.987], [8.553, 2.732, 12.009], [2.901, 3.984, 19.631], [8.202, 7.628, 21.978], [5.482, 0.633, 22.173], [7.762, 2.631, 15.232], [8.247, 2.376, 23.933], [8.723, 10.073, 15.081], [0.557, 2.387, 23.992], [5.411, 9.646, 18.631], [9.441, 7.779, 19.482], [0.39, 2.208, 18.353], [2.865, 7.368, 19.626], [0.555, 9.39, 23.993], [6.955, 4.128, 23.56], [5.722, 5.684, 18.862], [9.538, 9.537, 20.415], [6.21, 10.072, 16.779], [4.009, 0.485, 18.13], [8.017, 6.332, 18.422], [8.202, 4.125, 21.975], [8.247, 9.373, 23.939], [5.482, 4.133, 22.17], [1.704, 7.638, 23.564], [0.232, 0.635, 22.176], [8.274, 0.482, 19.804], [2.952, 7.644, 21.977], [4.144, 2.387, 20.271], [0.998, 8.161, 19.463], [8.202, 0.624, 21.98], [5.482, 7.636, 22.172], [10.365, 1.622, 13.511], [2.935, 0.813, 19.835], [0.23, 7.637, 22.177], [4.366, 2.383, 22.459], [6.953, 7.628, 23.563], [5.006, 7.585, 18.491], [9.279, 2.283, 20.201], [1.702, 0.638, 23.567], [8.252, 5.872, 23.933], [9.618, 2.382, 22.462], [1.562, 2.382, 20.079], [5.806, 2.381, 23.987], [2.998, 9.389, 23.938], [6.383, 0.715, 19.484], [2.589, 7.677, 17.503], [8.674, 4.258, 19.791], [1.23, 9.138, 17.436], [9.264, 1.505, 15.27], [8.902, 0.77, 17.786], [1.859, 5.672, 19.434], [8.103, 9.41, 16.914], [2.953, 4.136, 21.974], [3.003, 5.888, 23.928], [3.0, 2.391, 23.936], [9.62, 5.882, 22.461], [9.741, 3.878, 18.204], [9.86, 8.317, 17.482], [6.795, 4.058, 19.381], [9.616, 9.384, 22.465], [6.951, 0.628, 23.565], [3.912, 9.398, 20.218], [5.809, 5.881, 23.984], [4.37, 5.884, 22.456], [4.282, 4.607, 18.071], [0.232, 4.132, 22.176], [9.592, 5.952, 20.374], [7.634, 9.021, 18.906], [1.707, 4.135, 23.562], [4.365, 9.385, 22.463], [5.805, 9.381, 23.991], [2.953, 0.642, 21.981], [1.426, 9.682, 15.566], [6.092, 2.23, 11.501], [6.017, 2.44, 17.402], [4.293, 5.832, 20.348], [4.289, 6.401, 15.888], [2.35, 1.574, 14.716], [4.741, 4.73, 12.686], [3.997, 8.79, 12.28], [6.309, 9.229, 13.94], [2.031, 3.303, 17.868], [1.33, 0.312, 18.53], [0.404, 9.006, 13.343], [6.393, 5.359, 16.786], [8.637, 4.915, 13.482], [0.872, 5.318, 16.878], [6.48, 6.622, 13.143]]}, "structure_after_r2SCAN": {"cell_angstrom": [10.5, 10.5, 29.0], "elements": "O O Si O O Si O O O O Si Si O Si O O Si Si Si O Si O O O Si Si O O O O Si Si O O O O Si O O O O O Si O Si Si O Si O O O O Si O O O O O O O O Si O Si Si Si O O Si O O O O O Hf O O O O O O Hf Hf Hf Hf O Hf Hf O O O O O O O Hf O Hf O O O O O O Hf O Hf Hf O O Hf O Hf O O O O O Hf Hf Hf O O Hf O O O Hf O O O Hf Hf O O Hf O O O O Hf Hf O O O Ba Ba O Ba Ba O O Ba O O Ba O Ba Ba O", "tags": "1001110011011110011100101001010001101000000101000011000101100111111101012112212121111221111122222121122112221122212211111111222211122122121122221111111111111111", "positions_angstrom": [[2.375, 3.712, 11.772], [4.109, 6.675, 7.136], [1.584, 4.051, 7.659], [10.133, 6.162, 11.652], [2.839, 4.57, 14.267], [1.86, 3.096, 10.372], [2.352, 7.379, 5.382], [8.678, 5.124, 7.276], [2.993, 2.133, 9.68], [8.242, 3.822, 9.216], [1.629, 8.667, 6.103], [3.098, 4.8, 12.729], [0.053, 8.163, 9.813], [1.477, 8.727, 9.287], [7.206, 10.452, 11.953], [1.655, 8.47, 7.729], [7.398, 9.168, 8.192], [3.554, 7.438, 11.324], [8.363, 9.839, 11.094], [7.922, 7.52, 15.657], [3.836, 0.393, 5.961], [2.869, 3.189, 7.191], [2.613, 7.918, 10.123], [0.127, 3.354, 7.495], [8.339, 6.081, 16.325], [7.943, 5.652, 5.912], [7.91, 9.407, 5.092], [8.663, 8.298, 11.534], [6.96, 10.434, 7.272], [4.892, 6.686, 10.82], [5.672, 6.67, 7.555], [6.789, 10.482, 5.651], [5.194, 10.15, 5.411], [1.857, 10.322, 9.258], [4.694, 0.691, 12.846], [5.534, 3.272, 6.317], [9.486, 7.164, 10.641], [0.074, 8.82, 5.615], [6.182, 8.06, 8.251], [6.534, 6.389, 6.224], [7.602, 4.289, 5.04], [2.514, 9.981, 5.709], [3.943, 3.288, 5.961], [4.267, 0.032, 10.264], [9.007, 8.393, 5.818], [3.745, 10.332, 11.884], [3.984, 0.674, 7.566], [2.973, 6.073, 6.13], [8.116, 2.613, 6.942], [3.692, 1.853, 5.207], [0.484, 2.35, 10.659], [1.702, 4.285, 9.264], [9.042, 3.619, 7.79], [3.614, 4.779, 5.307], [7.008, 1.477, 5.007], [2.791, 6.374, 12.309], [8.846, 6.849, 5.265], [2.21, 0.099, 12.129], [0.723, 2.111, 15.935], [8.65, 8.45, 7.416], [5.913, 5.393, 8.524], [3.266, 0.631, 9.108], [9.757, 0.152, 11.28], [9.944, 1.729, 11.779], [5.711, 5.749, 11.882], [7.358, 5.212, 9.466], [8.337, 6.511, 9.613], [6.785, 4.905, 10.972], [7.038, 2.917, 5.776], [7.879, 9.819, 9.546], [1.665, 5.462, 6.881], [9.576, 5.511, 15.5], [1.174, 5.726, 23.509], [8.582, 2.539, 11.745], [3.489, 3.837, 19.193], [8.814, 7.467, 21.5], [6.093, 0.471, 21.695], [8.063, 2.55, 15.022], [8.858, 2.215, 23.455], [9.121, 9.99, 14.678], [1.168, 2.226, 23.514], [5.96, 9.453, 18.215], [9.983, 7.616, 19.069], [0.952, 2.11, 17.985], [3.449, 7.222, 19.192], [1.166, 9.228, 23.516], [7.566, 3.966, 23.082], [6.302, 5.519, 18.392], [10.115, 9.398, 19.931], [6.718, 9.874, 16.362], [4.51, 0.255, 17.672], [8.535, 6.208, 17.98], [8.814, 3.964, 21.497], [8.858, 9.212, 23.461], [6.093, 3.971, 21.692], [2.316, 7.477, 23.086], [0.843, 0.474, 21.698], [8.814, 0.326, 19.351], [3.564, 7.482, 21.5], [4.738, 2.217, 19.755], [1.554, 7.975, 19.023], [8.814, 0.463, 21.502], [6.093, 7.474, 21.694], [10.537, 1.707, 13.3], [3.486, 0.665, 19.39], [0.841, 7.476, 21.7], [4.978, 2.222, 21.981], [7.564, 7.467, 23.085], [5.569, 7.412, 18.029], [9.861, 2.111, 19.719], [2.314, 0.476, 23.09], [8.863, 5.711, 23.455], [10.229, 2.221, 21.984], [2.149, 2.268, 19.683], [6.417, 2.22, 23.509], [3.609, 9.228, 23.46], [6.92, 0.536, 19.061], [3.161, 7.594, 17.07], [9.209, 4.091, 19.362], [1.765, 9.01, 17.069], [9.566, 1.424, 15.134], [9.357, 0.627, 17.279], [2.464, 5.523, 18.999], [8.637, 9.219, 16.49], [3.564, 3.974, 21.496], [3.614, 5.726, 23.45], [3.612, 2.229, 23.458], [10.231, 5.72, 21.983], [10.334, 3.785, 17.821], [10.393, 8.17, 17.058], [7.342, 3.884, 18.915], [10.227, 9.223, 21.987], [7.563, 0.466, 23.087], [4.485, 9.234, 19.77], [6.42, 5.72, 23.506], [4.981, 5.723, 21.978], [4.844, 4.459, 17.604], [0.843, 3.971, 21.698], [10.158, 5.783, 19.903], [8.162, 8.867, 18.485], [2.319, 3.974, 23.084], [4.977, 9.224, 21.985], [6.416, 9.219, 23.513], [3.564, 0.48, 21.503], [1.824, 9.633, 15.226], [6.172, 2.086, 11.186], [6.328, 2.248, 17.068], [4.895, 5.671, 19.879], [4.78, 6.2, 15.5], [2.658, 1.603, 14.491], [4.702, 4.549, 12.385], [4.03, 8.708, 12.212], [6.433, 9.14, 13.84], [2.615, 3.12, 17.433], [1.832, 0.196, 18.14], [0.581, 8.913, 13.185], [6.95, 5.214, 16.314], [8.674, 4.643, 13.312], [1.392, 5.239, 16.514], [6.336, 6.476, 13.132]]}, "run_times": ["melt and quench of 2 cells with the learned potential PET-MAD, 64 runs (160 atoms): 2,282 to 7,462 s each on 4 vCPUs (AMD EPYC, Intel Xeon).", "r²SCAN relaxation, 126 runs (160 atoms): 100 to 864 s each on 16 vCPUs (AMD EPYC, Intel Xeon).", "HSE06 single point, 4 runs (160 atoms): 441 to 710 s each on 16 vCPUs (AMD EPYC, Intel Xeon)."]}